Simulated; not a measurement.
{"formula": "CaCO3", "space_group": "Pnma", "property": "the electronic permittivity and Born charges in a chosen functional, on the same structure", "method": {"name": "the electrons' response, starting from the crystal as relaxed in r²SCAN", "program": "our DFT code", "settings": {"functional": "r2scan"}, "run_in": "r²SCAN", "as_run": ["Our DFT code calculated the response to a field by perturbation theory in r²SCAN, on the structure from r²SCAN."], "by_quantity": ["birefringence: r²SCAN, on the structure from r²SCAN, of the electrons alone, at long wavelengths; in size", "electronic permittivity: r²SCAN, on the structure from r²SCAN", "refractive index: r²SCAN, on the structure from r²SCAN, of the electrons alone, at long wavelengths"], "in_general": "Perturbation theory in the chosen functional, with no U, gives the electrons' response to a uniform field, with local fields and exchange and correlation. The structure and magnetic order stay the ground state's, so a difference between functionals is the electrons' alone. Against about 20 crystals' measurements, the mean permittivity in PBEsol was typically 10% high, in r²SCAN 4% high and in HSE06 2% off, more at narrow gaps. Our DFT code, or in a repeat VASP, gives the permittivity and the Born charges, and our own scripts impose the crystal's symmetry and the charges' sum rule, and take square roots for the indices."}, "notes": ["Our DFT code calculated the response to a field by perturbation theory in r²SCAN, on the structure from r²SCAN."], "structure": {"cell": {"a": 5.695, "b": 4.956, "c": 7.945}, "sites": [["Ca", "4c", 0.2404, 0.25, 0.0848], ["C", "4c", 0.0866, 0.25, 0.7377], ["O", "4c", 0.0972, 0.25, 0.5769], ["O", "8d", 0.0884, 0.0258, 0.8195]], "relaxed_in": "r²SCAN", "starting_structure": "a measured one from the Crystallography Open Database"}, "values": {"electronic_permittivity_in_r²SCAN": 2.76, "refractive_index_in_r²SCAN": 1.661, "birefringence_in_r²SCAN": 0.159}, "notes_on_the_results": {"notes": ["Electronic permittivity ε∞, with the ions held: 2.42 along a, 2.93 along b and 2.93 along c, with a mean of 2.76. Well below the gap and above the vibrations, the mean gives a refractive index of 1.661, and the birefringence is 0.159.", "Born charges in e, as means over directions: Ca +2.48, C +2.04 (principal values +0.45, +2.79 and +2.87), O1 −1.48 (principal values −2.29, −1.24 and −0.92), O2 −1.52 (principal values −2.33, −1.30 and −0.92)."]}, "run_times": {"this_calculation": ["Our DFT code, r²SCAN single point (20 atoms, 54 k-points): 6 s on 4 vCPUs (AMD EPYC).", "Our DFT code, r²SCAN DFPT permittivity and Born charges with their ground state (20 atoms, 54 k-points): 64 s on 16 vCPUs (Intel Xeon).", "Together these used 17 vCPU-minutes."]}}